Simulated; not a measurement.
{"formula": "BaAg2SbSe4", "space_group": "I222", "property": "band gap", "method": {"name": "HSE06, without phonons or spin–orbit coupling", "program": "dft", "known_error": "We have no test on such magnets, and in our tests on 44 magnetic insulators of 3d metals HSE06 missed the measured gap by 0.7 eV on average."}, "notes": ["Whether the gap is direct is judged in the zone of the magnetic cell, which is twice as large as the crystal's primitive cell and folds its bands.", "HSE06 with spin–orbit coupling isn't set up here for magnets.", "Spin–orbit coupling, which is left out, may change this gap."], "caution": "The crystal's structure or ground state is in some doubt; see the notes after the results.", "values": {"band_gap_eV": 0.18, "gap_type": "indirect, but nearly direct", "least_direct_gap_eV": 0.2, "band_gap_with_spin_orbit_eV": null, "sizes_of_the_largest_moments_within_atomic_spheres_μB": {"Se": 0.13}}, "structure": {"cell": {"a": 7.129, "b": 7.543, "c": 8.376}, "sites": [["Ag", "4i", 0, 0, 0.322], ["Ba", "2b", 0.5, 0, 0], ["Sb", "2d", 0, 0.5, 0], ["Se", "8k", 0.2116, 0.2961, 0.1823]], "relaxed_in": "r²SCAN+rVV10", "starting_structure": "a calculated one from the Alexandria database"}, "ground_state": {"method": "r²SCAN+rVV10", "program": "dft", "energy_above_hull_meV_per_atom": 91, "band_gap_eV": 0.0, "band_gap_with_spin_orbit_eV": 0.0, "magnetic_order": "antiferromagnetic", "kind_of_order_is_decided_in_this_method": false}, "notes_on_the_results": {"notes": ["The remaining notes are on the crystal's structure and ground state.", "The magnetic order is undecided, since the lowest states are too close to rank with confidence. DFT often gives a metal weak moments that the real one lacks, so this one's may not be real.", "In its magnetic order, a distortion strains the crystal by up to 0.3%, which is averaged out in the structure that is given."]}, "run_times": {"this_property": ["HSE06 single point with band energies, 3 runs (16 atoms, 32 k-points, bands at 5 k-points, spin-polarised): 92 s to 3.0 min each on 32 vCPUs (Intel Xeon), summing to 6.6 min.", "PBEsol+U single point (16 atoms, 9 k-points, spin-polarised): 33 s on 4 vCPUs (Intel Xeon).", "HSE06 single point (16 atoms, 32 k-points, spin-polarised): 2.0 min on 32 vCPUs (Intel Xeon).", "Together these used 4.6 vCPU-hours."]}}